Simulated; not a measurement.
{"formula": "MnFe6Ge6", "space_group": "P6/mmm", "property": "plasma frequency and Fermi velocity", "method": {"name": "r²SCAN", "program": "The DFT code and BoltzTraP2 26.3.1", "known_error": "In our tests on 28 metals, its plasma frequencies missed the measured ones by 13% in the median and were mostly too high, most of all in the magnets Fe and FeSn, at 1.7 and 2.6 times the measured."}, "notes": ["BoltzTraP2 interpolated the bands from 259 irreducible k-points. The sums over the Fermi surface are at 300 K, without spin–orbit coupling. The plasma frequency is Drude's, unscreened. All electrons are taken to have one mean free path λ, which isn't calculated. Correlations that make electrons heavier are left out.", "These are the figures of the magnetic order that is given, and can change much with that order.", "The remaining notes are on the crystal's structure and ground state.", "r²SCAN puts the magnetic metals Cr, Fe and Co too low in energy beside many of their compounds, so one that has been made can seem unstable, most of all where that element is among its competing phases.", "r²SCAN can give a metal moments that are too large, or that the real one lacks, and can choose the wrong order."], "values": {"plasma_frequency_eV": 4.47, "rms_fermi_velocity_1e5_m_per_s": 5.13, "resistivity_times_mean_free_path_1e-16_ohm_m2": 14.2, "lowest_plasma_frequency_eV": 3.47, "highest_plasma_frequency_eV": 6.0, "resistivity_times_mean_free_path_along_best_axis_1e-16_ohm_m2": 8.76, "resistivity_times_mean_free_path_along_worst_axis_1e-16_ohm_m2": 20.5, "spin_polarisation_of_current_percent": 42}, "structure": {"cell": {"a": 5.012, "c": 8.121}, "sites": [["Mn", "1a", 0, 0, 0], ["Fe", "6i", 0.5, 0, 0.2484], ["Ge", "2c", "1/3", "2/3", 0], ["Ge", "2d", "1/3", "2/3", 0.5], ["Ge", "2e", 0, 0, 0.3383]], "relaxed_in": "r²SCAN", "starting_structure": "a calculated one, made by putting other elements into a structure from the Materials Project or the Crystallography Open Database and relaxing it with the learned potential PET-OMat"}, "ground_state": {"method": "r²SCAN", "program": "dft", "energy_above_hull_meV_per_atom": 37, "magnetic_order": "ferromagnetic"}, "notes_on_the_results": {"notes": ["The plasma frequency is 3.47 eV in the ab plane and 6.00 along c, with a root mean square of 4.47.", "The resistivity times λ is 20.5 × 10⁻¹⁶ Ω m² in the ab plane and 8.76 along c, with a harmonic mean of 14.2.", "The mean plasma frequency is 3.77 eV for the majority spin and 2.41 eV for the minority spin, which add in squares. In these sums the two spins have 0.17 and 0.23 states per eV and atom, with root-mean-square velocities of 6.66 and 3.63 × 10⁵ m/s. With one relaxation time, the current's spin polarisation is 42%, in favour of the majority spin."]}, "run_times": {"this_property": ["r²SCAN single point with band energies, 5 runs (13 atoms, 600 k-points, spin-polarised): from 17 s (bands at 48 k-points) to 54 s (bands at 320 k-points) on 16 vCPUs (AMD EPYC), summing to 2.9 min.", "BoltzTraP2, band interpolation and Boltzmann transport, 3 runs (13 atoms): from 10 s (17 bands, 48 irreducible k-points) to 15 s (17 bands, 259 irreducible k-points) on 4 vCPUs (AMD EPYC), summing to 38 s.", "Together these used 49 vCPU-minutes."]}}